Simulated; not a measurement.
{"formula": "Mg2Ir5GaB2", "space_group": "P4/mbm", "property": "vacancy", "of": {"defect": "Ir vacancy", "site": ["Ir", "8j", 0.0717, 0.2147, 0.5], "charge": 0}, "method": {"name": "r²SCAN supercell, relaxed in a fixed cell", "program": "dft", "known_error": "In 25 pure metals the vacancy's energy was 0.3 eV from the measured one on average and up to 1.1 eV off; no alloy or metallic compound was checked, and of magnetic compounds only two oxides, whose O vacancies were 0.3 and 0.9 eV too high."}, "notes": ["It is in a supercell of 80 atoms that repeats every 11.1 Å.", "In the compound the chemical potential of Ir is at most its element's, and wherever it is lower, the vacancy costs less by as much.", "An element's sites are numbered in the order in which the structure lists them.", "The values leave out spin–orbit coupling."], "structure": {"cell": {"a": 9.399, "c": 2.926}, "sites": [["Mg", "4g", 0.1762, 0.6762, 0], ["Ir", "2c", 0, 0.5, 0.5], ["Ir", "8j", 0.0717, 0.2147, 0.5], ["Ga", "2a", 0, 0, 0], ["B", "4g", 0.3742, 0.8742, 0]], "relaxed_in": "r²SCAN", "starting_structure": "a calculated one from the Materials Project"}, "values": {"formation_energy_with_its_atom_put_in_its_element_eV": 1.96, "the_same_with_no_atom_moved_eV": 2.22, "element_as": "fcc Ir (space group Fm-3m)", "change_of_net_moment_muB": 0.0}, "ground_state": {"method": "r²SCAN", "program": "dft", "energy_above_hull_meV_per_atom": 0, "magnetic_order": "none"}, "notes_on_the_results": {"notes": ["Of the sites that DFT relaxed, the cheapest is Ir2. The energy with no atom moved is rough, since it adds the gain by relaxing as found on the relaxation's coarser k-points.", "Relaxing moves the nearest atoms: 2 B by 0.02 Å inwards; 2 Ga by 0.13 Å inwards.", "The final run's finer k-points raised the vacancy's energy by 0.09 eV, which is included. A learned potential (PET-OMat) gave DFT its first guesses, and found no other low minimum by pushing the atoms around this vacancy. Also relaxed: Ir1, 0.46 eV higher (its largest move is Ir's 0.10 Å). That comparison is only on the relaxation's coarser k-points."]}, "run_times": {"this_property": ["The learned potential PET-OMat, relaxations of a supercell with a vacancy (79 atoms, 2 defect positions): 45 s on 16 vCPUs (AMD EPYC).", "r²SCAN relaxation in a fixed cell, 3 runs (3×3×3 k-mesh): from 58 s to 92 s (both of those: 79 atoms, 5 steps) on 16 vCPUs (AMD EPYC), summing to 3.8 min.", "r²SCAN single point, 8 runs: from 16 s (20 atoms, 576 k-points) to 3.9 min (79 atoms, 144 k-points) on 16 vCPUs (AMD EPYC), summing to 14 min.", "r²SCAN single point (20 atoms, 108 k-points): 14 s on 4 vCPUs (AMD EPYC).", "Together these used 4.9 vCPU-hours.", "Its runs, timed or not, include those on the perfect crystal, but not any shared ones behind its element's energy."]}}